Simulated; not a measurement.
{"formula": "Ni2GaS3", "space_group": "Cc", "property": "dielectric response", "method": {"name": "r²SCAN+U (U = 2.4 eV on Ni) finite displacements for the vibrations and the Born charges, by forces and Berry phases, and PBEsol+U (U = 6.2 eV on Ni) perturbation theory for the electronic permittivity, at 0 K, in its magnetic order", "program": "dft", "known_error": "In our tests on magnetic insulators, nearly all with a U, PBEsol's electronic permittivity on its own structures was typically 17% above the measured one (17 crystals, whose mean errors ran from 5 to 40%), and in CrN, where it stood in as it does here, both permittivities were about 35% above those of one measured film."}, "notes": ["HSE06, or a U, can also open a gap in a crystal that is really a metal, and an insulator's response then doesn't apply to it.", "The indices and the reflectance, at normal incidence, hold well below the gap and above the vibrations, and the polarisability is by Clausius and Mossotti's relation. A single permittivity is a mean over directions, and the single index and the reflectance follow from the mean electronic permittivity. The principal indices are listed lowest first, and the birefringence is their spread.", "Tensors have x along a and y in the plane of a and b, and a Born tensor is that of the atom at its site's listed position, with a row for each direction of the field. An element's sites are numbered in the structure's order.", "The listed frequencies are harmonic, at Γ and transverse, with each degenerate set given once. Stability away from Γ wasn't calculated.", "The static permittivity is for a cell that keeps its shape, so it leaves out any part from a piezoelectric strain.", "The remaining notes are on the crystal's structure and ground state.", "r²SCAN can give a metal moments that are too large, or that the real one lacks, and can choose the wrong order."], "caution": "Some of these results are doubtful; see the notes after them.", "values": {"static_permittivity": 12.7, "electronic_permittivity": 10.4, "ionic_permittivity": 2.31, "refractive_index": 3.22, "principal_refractive_indices": [2.882, 3.36, 3.387], "birefringence": 0.505, "reflectance_below_the_gap": 0.277, "electronic_polarisability_Å3_per_formula_unit": 20.0, "static_permittivity_tensor": [[13.4, 0, -1.0], [0, 13.8, 0], [-1.0, 0, 10.8]], "electronic_permittivity_tensor": [[11.3, 0, -0.2], [0, 11.5, 0], [-0.2, 0, 8.32]], "born_charges_e": [{"site": "Ni1", "mean": -0.07, "tensor": [[-0.27, 0.27, -0.13], [-0.51, -0.45, -0.12], [0.07, -0.08, 0.5]]}, {"site": "Ni2", "mean": 1.65, "tensor": [[1.34, 0.05, -0.5], [0.62, 1.9, -0.44], [-0.16, -0.26, 1.71]]}, {"site": "Ga", "mean": 2.7, "tensor": [[2.7, 0.08, -0.11], [-0.03, 2.68, -0.05], [-0.26, -0.01, 2.7]]}, {"site": "S1", "mean": -1.65, "tensor": [[-1.15, 0.39, 0.8], [1.0, -1.8, -0.13], [0.36, -0.19, -1.99]]}, {"site": "S2", "mean": -1.37, "tensor": [[-1.21, 0.81, 0.15], [0.53, -1.24, -0.4], [0.04, -0.28, -1.67]]}, {"site": "S3", "mean": -1.25, "tensor": [[-1.4, -0.42, -0.21], [0.82, -1.09, -0.68], [-0.04, -0.18, -1.26]]}], "infrared_active_frequencies_cm-1": [70, 74, 89, 101, 101, 108, 119, 119, 125, 128, 184, 188, 192, 195, 199, 277, 277, 278, 289, 291, 297, 307, 314, 318, 330, 331, 336, 340, 345, 363, 365, 374, 375], "permittivity_that_each_adds": [0.03, 0.01, 0.01, 0.02, 0.06, 0.13, 0.09, 0.2, 0.02, 0.01, 0.04, 0.02, 0.04, 0.01, 0.02, 0.09, 0.01, 0.01, 0.0, 0.2, 0.04, 0.19, 0.07, 0.17, 0.01, 0.22, 0.01, 0.3, 0.0, 0.05, 0.04, 0.0, 0.17], "other_optical_frequencies_cm-1": [], "highest_polar_longitudinal_frequency_cm-1": 385}, "structure": {"cell": {"a": 6.444, "b": 11.017, "c": 6.396, "beta": 110.64}, "sites": [["Ni", "4a", 0.0186, 0.0814, 0.035], ["Ni", "4a", 0, 0.2407, 0.5], ["Ga", "4a", 0.024, 0.4131, 0.0195], ["S", "4a", 0.3941, 0.0878, 0.1319], ["S", "4a", 0.374, 0.2519, 0.6261], ["S", "4a", 0.4006, 0.4166, 0.1614]], "relaxed_in": "r²SCAN", "starting_structure": "a calculated one from the Open Quantum Materials Database"}, "ground_state": {"method": "r²SCAN", "program": "dft", "energy_above_hull_meV_per_atom": 48, "magnetic_order": "antiferromagnetic"}, "notes_on_the_results": {"notes": ["In r²SCAN the gap is under 0.3 eV, so the crystal was relaxed again in r²SCAN+U, with a U of 2.4 eV on Ni. These results are for that crystal, and the structure that is given is the one from which it began. The new cell is 4.1% larger, and its gap on the k-mesh is 0.76 eV.", "Perturbation theory here doesn't take r²SCAN with spin, so the electronic permittivity is PBEsol+U's, on the same structure. HSE06 gave no electronic permittivity. The response to a field didn't converge with the k-points of our usual mesh, and no finer one was run. So PBEsol stood in for HSE06, with a U of 6.2 eV on Ni. In our tests PBEsol+U's value was 8 to 34% above HSE06's in seven magnets, and 81% in one with a narrow gap, so it doesn't compare well with another crystal's in HSE06.", "Of the 2.31 that the ions add to the mean permittivity, 0.30 comes from the vibration at 340 cm⁻¹ (kinetic energy 76% S and 17% Ni), 0.22 from that at 331 cm⁻¹ (79% S and 15% Ni) and 0.20 from that at 291 cm⁻¹ (72% S and 22% Ni). The lowest vibration that adds 0.1 or more is at 108 cm⁻¹ (57% Ni, 22% Ga and 21% S), and adds 0.13. The polar vibrations' mean frequency, weighted by what each adds and taken over inverse squares, is 196 cm⁻¹. That leaves out those under 101 cm⁻¹, which together add only 0.08.", "The lowest optical vibration's kinetic energy is 56% Ni, 28% S and 16% Ga, and the highest one's 77% S and 22% Ga.", "The crystal has no gap in r²SCAN, and a separate run found one of 1.33 eV in HSE06.", "With so narrow a gap the electronic permittivity can be far off.", "For comparison, the crystal was relaxed again and calculated wholly in PBEsol, with a U of 6.2 eV on Ni. Against the new cell's, its volume there is 0.2% smaller. Its gap on the k-mesh is then 0.76 eV. That gives a mean electronic permittivity of 10.24 and a static one of 12.4, with the lowest vibration at 69 cm⁻¹. That relaxation, and any run in PBEsol with phonons or Berry phases, count in this record's times, but not in its values.", "A separate calculation in HSE06, on the structure that is given, and free to go on to a finer k-mesh, gave a mean electronic permittivity of 9.89.", "The remaining notes are on the crystal's structure and ground state.", "The ground state's bands, in r²SCAN, touch or overlap only slightly, and that functional can close a real gap."]}, "run_times": {"this_property": ["r²SCAN+U single point, 4 runs (12 atoms, spin-polarised): from 13 s (3×3×3 k-mesh, light settings) to 41 s (40 k-points) on 4 vCPUs (AMD EPYC), summing to 96 s.", "r²SCAN+U single point, 2 runs (12 atoms, 192 k-points, spin-polarised): 30 to 44 s each on 16 vCPUs (AMD EPYC).", "r²SCAN+U search for the lowest filling of the orbitals, 2 runs (12 atoms, 18 k-points, spin-polarised, light settings): 36 to 91 s each on 4 vCPUs (AMD EPYC).", "r²SCAN+U relaxation (12 atoms, 100 k-points, spin-polarised, 7 steps): 64 s on 16 vCPUs (AMD EPYC).", "r²SCAN+U single point with band energies, 2 runs (12 atoms, 192 k-points, spin-polarised): 41 s (bands at 86 k-points) and 73 s (bands at 323 k-points) on 16 vCPUs (AMD EPYC).", "r²SCAN+U finite-difference Γ-point phonons with their ground state (12 atoms, 192 k-points, spin-polarised): 42 min on 16 vCPUs (AMD EPYC).", "r²SCAN+U single point with Berry-phase polarisation, 37 runs (12 atoms, 6×6×6 k-mesh, spin-polarised): 42 to 62 s each on 16 vCPUs (AMD EPYC), summing to 30 min.", "HSE06 single point (12 atoms, 32 k-points, spin-polarised): 9.5 min on 16 vCPUs (AMD EPYC).", "HSE06 DFPT permittivity and Born charges with their ground state (12 atoms, 32 k-points, spin-polarised): 78 min on 32 vCPUs (AMD EPYC).", "PBEsol+U single point, 6 runs (12 atoms, spin-polarised): from 12 s (3×3×3 k-mesh, light settings) to 23 s (36 k-points) on 4 vCPUs (AMD EPYC), summing to 93 s.", "PBEsol+U single point, 3 runs (12 atoms, 192 k-points, spin-polarised): 31 to 34 s each on 16 vCPUs (AMD EPYC), summing to 97 s.", "PBEsol+U search for the lowest filling of the orbitals, 3 runs (12 atoms, 18 k-points, spin-polarised, light settings): 19 to 57 s each on 4 vCPUs (AMD EPYC), summing to 1.7 min.", "PBEsol+U single point with band energies, 6 runs (12 atoms, 192 k-points, spin-polarised): from 26 s (bands at 45 k-points) to 69 s (bands at 319 k-points) on 16 vCPUs (AMD EPYC), summing to 4.3 min.", "PBEsol+U DFPT permittivity and Born charges with their ground state (12 atoms, 96 k-points, 768-point k-mesh for the field's response in a reduced basis, spin-polarised): 16 min on 32 vCPUs (AMD EPYC).", "PBEsol+U relaxation (12 atoms, 84 k-points, spin-polarised, 5 steps): 33 s on 16 vCPUs (AMD EPYC).", "PBEsol+U DFPT Γ-point phonons, permittivity and Born charges with their ground state (12 atoms, 96 k-points, 768-point k-mesh for the field's response in a reduced basis, spin-polarised): 29 min on 32 vCPUs (AMD EPYC).", "Together these used 90 vCPU-hours."]}}